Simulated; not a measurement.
{"formula": "Ti13Sn3", "space_group": "Amm2", "property": "orbital make-up of the electronic states", "method": {"name": "r²SCAN, with Löwdin's projections of the states", "program": "our DFT code", "known_error": "In our tests on 61 crystals, our DFT code and VASP agreed within 0.05 eV on a centre and 1 point on a share nine times in ten, but another choice of orbitals often changes a share by 10 to 60% of itself, and typically moves a centre by 0.1 eV, or by 0.3 for an early metal's d and 0.7 for a metal's p."}, "notes": ["Our DFT code projects the states on free atoms' orbitals, made orthogonal by Löwdin's method, and our own script averages over energy, so counts and shares are approximate.", "A shell's centre is the mean energy of the middle 80% of its filled states, over all its element's atoms, and its marks are the means around their 10% and 90% points. Its count includes its share of the bonds, so a formally empty shell has one too.", "Energies are from the Fermi level, and states are counted down to −17 eV. A shell may have gaps between its marks, so its centre is a mean and needn't be a level. Weight in a distant band can pull a mark far out, and the centre too.", "Densities of states are of both spins, and are converged to about 5%, except beside narrow peaks and in dips. Those at the Fermi level are averaged over about 0.1 eV, so beside a steep edge they take in its tail.", "The rest of the states lies in shells that aren't named, such as most elements' outer s, or in no orbital, as between the atoms. Most metals' empty p shells aren't projected on, so their neighbours' counts and shares take in part of that weight.", "These states are calculated without spin–orbit coupling, which would split Sn 5p.", "The remaining notes are on the crystal's structure and ground state.", "r²SCAN can give a metal moments that are too large, or that the real one lacks, and can choose the wrong order."], "values": {"filled_shells": {"Ti 3d": {"electrons_per_atom": 2.9, "centre_eV": -1.24, "lower_mark_eV": -3.0, "upper_mark_eV": -0.3}, "Sn 5s": {"electrons_per_atom": 1.4, "centre_eV": -8.27, "lower_mark_eV": -9.1, "upper_mark_eV": -5.5}, "Sn 5p": {"electrons_per_atom": 3.3, "centre_eV": -3.13, "lower_mark_eV": -4.8, "upper_mark_eV": -1.3}}, "states_at_the_fermi_level_per_eV_per_atom": 0.67, "mean_states_per_eV_per_atom_in_ranges_from_the_fermi_level": {"−1.5 to 0 eV": 1.21, "−0.3 to 0 eV": 0.93, "0 to 0.3 eV": 0.76, "0 to 1.5 eV": 1.18}, "shares_at_the_fermi_level_percent": {"Ti 3d": 89, "Sn 5p": 4, "the rest": 7}, "states_at_the_fermi_level_per_eV_per_atom_of_its_element": {"Ti 3d": 0.73, "Sn 5s": 0.007, "Sn 5p": 0.13}}, "structure": {"cell": {"a": 9.466, "b": 5.722, "c": 10.554}, "sites": [["Ti", "2a", 0, 0, 0], ["Ti", "2a", 0, 0, 0.4847], ["Ti", "2b", 0.5, 0, 0.0016], ["Ti", "4c", 0.2426, 0, 0.6402], ["Ti", "4d", 0, 0.2439, 0.7572], ["Ti", "4e", 0.5, 0.2424, 0.7466], ["Ti", "8f", 0.2469, 0.2441, 0.894], ["Sn", "2b", 0.5, 0, 0.4887], ["Sn", "4c", 0.2482, 0, 0.1524]], "relaxed_in": "r²SCAN", "starting_structure": "a calculated one from the Alexandria database"}, "ground_state": {"method": "r²SCAN", "program": "our DFT code", "energy_above_hull_meV_per_atom": 32, "magnetic_order": "antiferromagnetic"}, "notes_on_the_results": {"notes": ["Within 1.5 eV of the Fermi level the density of states, per eV and atom and averaged over about 0.1 eV, is highest (1.72) at −0.65 eV. It stays above half of that from −1.48 to −0.12 eV. Within 1.5 eV of the Fermi level it is lowest (0.66) at +0.05 eV."]}, "run_times": {"this_property": ["Our DFT code, r²SCAN single point with density of states (32 atoms, 96 k-points, 588-point k-mesh for the density of states, spin-polarised): 18 min on 16 vCPUs (AMD EPYC)."]}}